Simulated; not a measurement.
{"formula": "MgRu2Ga2", "space_group": "P4/mbm", "property": "relaxed structure and formation energy", "method": {"name": "r²SCAN", "program": "dft", "known_error": "On alloys and other crystals with few anions or none in our tests, it missed measured formation enthalpies by 0.05 eV per atom and volumes by 1.5% on average. Its competing phases and elements may have used any of our builds. Put on one zero, their energies agreed within 0.13 meV per atom in nine of ten, but about one magnetic run in fifty ended in another state."}, "notes": ["A learned potential took the relaxation's first steps, and DFT finished it. No distortion of lower symmetry was looked for, except any that an order of spins or orbitals brings, so the crystal may be unstable against one.", "The hull is built from a list of measured and predicted phases of these elements, in the same method. Most of those were relaxed by a learned potential and then loosely by DFT, which in a few left the potential's cell as it was.", "In our tests the cohesive energies of 22 transition metals missed by 0.4 eV per atom on average, and a compound carries its elements' errors in proportion.", "The states at the Fermi level are averaged over about 0.1 eV.", "The formation energy is relative to hcp Mg, hcp Ru and α-Ga.", "Our list of phases has no other structure of this formula, so none was compared."], "structure": {"cell": {"a": 6.911, "c": 3.076}, "sites": [["Mg", "2a", 0, 0, 0], ["Ru", "4h", 0.1606, 0.6606, 0.5], ["Ga", "4g", 0.3653, 0.8653, 0]], "relaxed_in": "r²SCAN", "before_relaxation": {"source": "a calculated one from the Open Quantum Materials Database", "space_group": "P4/mbm", "cell": {"a": 6.984, "c": 3.096}, "sites": [["Mg", "2a", 0, 0, 0], ["Ru", "4h", 0.1599, 0.6599, 0.5], ["Ga", "4g", 0.3642, 0.8642, 0]]}}, "values": {"formation_energy_eV_per_atom": -0.324, "energy_above_hull_meV_per_atom": 0, "cohesive_energy_eV_per_atom": 4.32, "band_gap_eV": 0.0, "states_at_fermi_level_per_eV_per_atom": 0.36, "unenhanced_sommerfeld_coefficient_mJ_per_K2_per_mol_of_atoms": 0.85, "density_g_per_cm3": 8.27, "volume_Å3_per_atom": 14.69, "magnetic_order": "none", "dimensions_of_bonding": 3, "is_polar": false, "nearest_neighbours_Å": {"Ru–Ga": 2.52, "Mg–Ga": 2.69}, "neighbours": {"Mg": "4 Ga at 2.69 Å, 8 Ru at 3.02 Å and 2 Mg at 3.08 Å", "Ru": "6 Ga (2 at 2.52 and 4 at 2.56 Å), 4 Mg at 3.02 Å and 3 Ru (2 at 3.08 and 1 at 3.14 Å)", "Ga": "6 Ru (2 at 2.52 and 4 at 2.56 Å), 1 Ga at 2.63 Å and 2 Mg at 2.69 Å"}, "lowest_mixture_of_other_formulas": [{"formula": "RuGa2", "space_group": "Fddd", "share_of_atoms": 0.6, "formation_energy_eV_per_atom": -0.439, "structure_is_from": "the Materials Project"}, {"formula": "Mg3Ru2", "space_group": "P4_132", "share_of_atoms": 0.333, "formation_energy_eV_per_atom": -0.138, "structure_is_from": "the Materials Project"}, {"formula": "Ru", "share_of_atoms": 0.067}], "energy_above_that_mixture_meV_per_atom": -14}, "notes_on_the_results": {"notes": ["The relaxed crystal is itself among the listed phases, one from OQMD.", "No lower state came from starting with parallel or opposed spins."]}, "run_times": {"relaxation_and_ground_state": ["The learned potential PET-MAD, first guess at the structure, which DFT may not use (10 atoms): 13 s on 4 vCPUs (Intel Xeon).", "r²SCAN single point, 10 runs: from 9 s (10 atoms, 216 k-points, light settings) to 38 s (10 atoms, 216 k-points, spin-polarised, light settings) on 4 vCPUs (AMD EPYC), summing to 3.3 min.", "r²SCAN single point (20 atoms, 108 k-points, spin-polarised, light settings): 13 s on 16 vCPUs (AMD EPYC).", "r²SCAN relaxation (10 atoms, 252 k-points, 5 steps): 17 s on 4 vCPUs (AMD EPYC).", "r²SCAN single point with band energies (10 atoms, 288 k-points, bands at 168 k-points): 12 s on 16 vCPUs (AMD EPYC).", "Together these used 22 vCPU-minutes."]}}